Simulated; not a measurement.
{"formula": "La2IrInC", "space_group": "P4/mmm", "property": "electric field gradients and quadrupole couplings", "method": {"name": "r²SCAN", "program": "dft", "known_error": "These runs use's own PAW data, which differ from the ground state's."}, "notes": ["The gradients are for atoms at rest. Vzz is the tensor's principal value of largest size. A coupling is the size of eQVzz/h, for the isotope's tabulated quadrupole moment Q (Stone, IAEA, INDC(NDS)-0833, 2021).", "Spin–orbit coupling is left out, which can move the gradients at and beside Ir and In. In our tests it moved some heavy elements' by next to nothing, and Bi's in Bi₂Se₃ by over half."], "caution": "Some of these results are doubtful; see the notes after them.", "values": {"sites": {"La": {"Vzz_1e21_V_per_m2": -22.0, "asymmetry": 0.47, "isotope": "139La", "quadrupole_coupling_size_MHz": 109, "highest_NQR_line_MHz": 22.9}, "Ir": {"Vzz_1e21_V_per_m2": -69.1, "asymmetry": 0.0, "Vzz_axis": "along c (towards a neighbouring C)", "isotope": "191Ir", "quadrupole_coupling_size_MHz": 1364, "highest_NQR_line_MHz": 682}, "In": {"Vzz_1e21_V_per_m2": -3.23, "asymmetry": 0.0, "isotope": "115In", "quadrupole_coupling_size_MHz": 60.3, "highest_NQR_line_MHz": 10.0}, "C": {"Vzz_1e21_V_per_m2": -4.02, "asymmetry": 0.0}}}, "structure": {"cell": {"a": 5.499, "c": 3.885}, "sites": [["La", "2e", 0, 0.5, 0.5], ["Ir", "1a", 0, 0, 0], ["In", "1c", 0.5, 0.5, 0], ["C", "1b", 0, 0, 0.5]], "relaxed_in": "r²SCAN", "starting_structure": "a calculated one from the Alexandria database"}, "ground_state": {"method": "r²SCAN", "program": "dft", "energy_above_hull_meV_per_atom": 83, "magnetic_order": "none"}, "notes_on_the_results": {"notes": ["By Löwdin's projections in the DFT code, Ir's d orbitals hold 7.73 electrons, and dxy + dx²−y² − (dxz + dyz)/2 − dz² is +0.63, with z along the axis of Vzz. These counts move charge from anions to cations, so they compare only between sites with like neighbours, and to about 0.03 electron. A positive imbalance makes Vzz more positive, but uneven p orbitals, which aren't counted, often outweigh it.", "The gradient at Ir is less sure than the known error says.", "At La, In and C, a coarser mesh of k-points may change the gradient by up to a quarter, or by 0.04 × 10²¹ V/m² where it is small."]}, "run_times": {"this_property": ["r²SCAN single point with electric field gradients (5 atoms, 3,328 k-points): 44 s on 4 vCPUs (Intel Xeon).", "r²SCAN single point with electric field gradients on a coarser k-mesh as a check (5 atoms, 1,568 k-points): 23 s on 4 vCPUs (Intel Xeon).", "r²SCAN single point (5 atoms, 784 k-points): 10 s on 4 vCPUs (AMD EPYC).", "Together these used 5.1 vCPU-minutes."]}}